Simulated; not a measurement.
{"material": "amorphous Hf₃₃Al₂₉La₂₅Zr₁₃ oxide", "nominal_atomic_percent": {"Al": 10.62, "Hf": 12.09, "La": 9.16, "O": 63.37, "Zr": 4.76}, "how_its_cells_were_made": "The learned potential PET-MAD-S 1.6 cooled 6 melts of about 101 atoms (starting temperature 4300 to 4500 K) at 95 to 99 K/ps, with its pressure corrected to DFT's, to 45% of their starting temperature, and then to 300 K in a few ps. VASP, in r²SCAN+rVV10 without spin, then relaxed each glass's atoms and volume at 0 K. Springs kept the hot anions from pairing. So fast a quench leaves more disorder than a real glass has, and the composition may really crystallise or unmix.", "cell": "Number 6 of 6. One cell's values scatter about the glass's.", "atoms_in_the_cell": {"Al": 11, "Hf": 13, "La": 9, "O": 66, "Zr": 5}, "structure": {"method": "A learned potential's quench, last relaxed in r²SCAN+rVV10 by our DFT code.", "cubic_cell_side_angstrom": 11.206, "positions_angstrom": {"Al": [[6.9, 8.42, 9.53], [1.84, 10.81, 0.69], [9.18, 9.9, 8.3], [1.5, 8.33, 4.83], [10.75, 6.01, 10.2], [5.75, 5.5, 9.88], [7.97, 4.1, 9.98], [2.79, 10.49, 6.69], [7.92, 0.71, 1.68], [1.16, 8.3, 11.06], [7.72, 1.0, 10.0]], "Hf": [[3.48, 2.03, 11.08], [6.11, 11.11, 7.09], [3.49, 3.61, 3.22], [6.44, 3.64, 1.83], [9.63, 9.58, 0.03], [10.67, 10.16, 2.88], [9.61, 0.61, 5.6], [1.03, 1.87, 2.91], [10.71, 3.96, 7.5], [6.6, 1.37, 4.41], [6.4, 5.89, 4.3], [1.89, 2.69, 5.87], [0.29, 7.99, 7.95]], "La": [[3.63, 8.37, 8.91], [7.46, 9.15, 4.01], [4.35, 6.95, 1.58], [3.74, 10.8, 3.44], [9.71, 3.86, 3.95], [8.38, 6.39, 7.15], [10.76, 2.92, 11.11], [8.58, 6.6, 1.42], [0.74, 0.42, 8.75]], "O": [[7.31, 9.6, 8.24], [6.53, 6.81, 8.95], [9.6, 10.02, 4.56], [9.34, 5.05, 10.67], [2.43, 7.02, 4.12], [4.37, 10.1, 7.39], [10.77, 0.87, 3.95], [6.53, 7.27, 2.73], [4.42, 0.57, 10.04], [10.72, 7.41, 0.05], [5.39, 10.92, 5.03], [3.52, 0.29, 1.17], [3.06, 3.27, 9.58], [2.06, 7.49, 1.13], [1.51, 7.33, 9.52], [0.35, 9.7, 0.75], [1.73, 9.56, 7.77], [9.88, 4.98, 5.99], [9.17, 8.88, 2.03], [6.83, 4.65, 5.96], [2.62, 5.22, 2.34], [2.27, 0.95, 6.9], [0.43, 8.44, 3.47], [2.49, 2.65, 1.68], [10.75, 9.38, 9.39], [7.68, 11.04, 5.83], [6.79, 5.05, 0.13], [10.48, 5.73, 2.56], [5.75, 1.84, 6.3], [2.41, 9.78, 5.13], [1.08, 3.52, 4.14], [7.67, 7.17, 5.17], [5.42, 8.86, 10.36], [7.79, 2.28, 2.47], [5.07, 2.9, 0.62], [8.26, 2.52, 10.7], [10.65, 6.08, 8.42], [1.38, 11.06, 2.45], [1.58, 4.3, 7.29], [9.61, 8.4, 7.36], [1.37, 1.07, 10.97], [3.38, 4.08, 5.25], [3.43, 6.26, 7.8], [11.01, 2.51, 8.89], [10.73, 2.8, 2.09], [4.12, 5.95, 10.38], [9.53, 0.09, 1.35], [7.74, 4.87, 2.99], [2.74, 1.7, 4.22], [6.92, 0.28, 0.25], [6.97, 11.16, 2.94], [2.5, 9.58, 10.72], [11.04, 2.39, 6.2], [6.34, 4.09, 8.99], [10.08, 11.11, 7.36], [8.19, 8.3, 10.68], [4.69, 9.28, 1.89], [5.12, 4.9, 2.82], [1.23, 7.37, 6.29], [8.99, 10.99, 9.82], [4.78, 6.62, 5.24], [8.71, 3.95, 8.24], [5.29, 2.45, 3.34], [8.28, 2.24, 5.38], [0.86, 4.87, 10.48], [7.04, 1.25, 8.41]], "Zr": [[3.05, 5.98, 5.86], [6.99, 3.15, 7.22], [2.48, 5.08, 9.26], [1.1, 6.5, 2.55], [5.06, 10.51, 0.25]]}}, "density": {"method": "The volume that VASP's r²SCAN+rVV10 gave after the learned potential's quench.", "known_error": "It was 4% from the measured density (root mean square) in 45 oxide glasses and dense films.", "g_per_cm3": 6.35}, "thermal_conductivity": {"method": "Calculated by the harmonic theory of Allen and Feldman, in r²SCAN+rVV10 without spin, by our plane-wave PAW DFT code. That relaxed the cell's atoms again at its volume, to 0.003 eV/Å, and found its force constants by perturbation theory, at 500 eV and Γ. They were interpolated to 4×4×4 wavevectors, with the long-ranged forces of the Born charges. A mode's diffusivity sums its couplings to the others by the heat flux, and we gave that sum's delta function a Gaussian's standard deviation of 1.1 meV, which is four spacings of the lower half of the modes. The modes have Bose–Einstein statistics, and the structure is frozen at every temperature. Anharmonicity, the long free paths of sound waves, any electrons' heat and a film's interfaces are left out.", "known_error": "It usually reads low, and it failed its check on films. For about 55 bulk oxide glasses at room temperature, it gave a median 0.8 of the measured value, and 0.65 to 1.1 for eight in ten. About a quarter of those were measured as diffusivities, which we multiplied by our own heat capacities. For 19 oxide and nitride films the median was 0.8 too, but that range was 0.5 to 1.6, and it predicted the changes between one laboratory's films no better than assuming none. In–Zn and In–Ga–Zn oxides read 0.45 to 0.75, and no oxide of Hf or Zr could be checked. Other temperatures are nearly unchecked, and the cold values can be much lower still, as Si₃N₄'s was at 100 K.", "cautions": ["Some of these results are doubtful; see the notes after them."], "at_300_k_w_per_m_k": 0.795, "along_x_y_and_z_at_300_k_w_per_m_k": [0.744, 0.847, 0.795], "by_temperature_w_per_m_k": {"100 K": 0.385, "150 K": 0.536, "200 K": 0.65, "250 K": 0.734, "300 K": 0.795, "400 K": 0.873, "500 K": 0.917, "600 K": 0.943}, "notes_on_the_results": {"cautions": ["In this cell, some interpolated modes away from Γ are imaginary, and are left out."]}}, "dielectric_response": {"method": "Perturbation theory in r²SCAN+rVV10 by our DFT code, on a shifted 2×2×2 mesh, with the ions' part from the harmonic modes at Γ. One soft mode can dominate that part in a cell.", "known_error": "These weren't themselves checked against measurements. In 356 oxide cells both constants were a median 2% above those of a method in VASP, whose static constant erred by about 25% against measured oxides. That one was 1.6 to 1.8 times too high for five of nine films with much La or Zr, and only 0.4 to 0.6 of the four highest measured constants, those of Nb₂O₅, SrTa₂O₆, LaLuO₃ and a bismuth borate.", "electronic_dielectric_constant": 3.82, "static_dielectric_constant": 16.8, "mean_born_charges_e": {"Al": 2.85, "Hf": 4.72, "La": 4.2, "O": -2.34, "Zr": 4.76}}, "run_times": ["r²SCAN+rVV10 relaxation, perturbation theory with a field and Allen–Feldman sums in our DFT code (104 atoms): 771 s on 16 vCPUs (AMD EPYC)."]}